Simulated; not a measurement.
{"series": "Si(CH3)(CHCH2)* → SiCHCH2* + CH3*, on the clean faces of conductors", "what_changes": "the face", "about": "These values are gathered from the members' own records, and the series may have further members that aren't given here. A pair of members is compared in the methods that have both. The methods disagree on it if two put it in opposite orders, each by more than any stated margin, and it's otherwise too close to tell if one is within that margin. Signs are counted likewise. A percentage is null where the mean size is within the margin. Agreement between methods doesn't show that they're right.", "quantities": [{"quantity": "the reaction's energy, in eV", "methods_and_checks": ["Plane-wave PAW DFT. rev-vdW-DF2 made the structures and vibrations, from starts that learned potentials proposed, and r²SCAN+rVV10, optB88-vdW and RPBE are single points on those structures. optB88-vdW is close kin to rev-vdW-DF2, so their agreement shows little, and RPBE has no dispersion, so it binds large fragments too weakly. A star marks what is adsorbed. Each fragment is alone in its cell on a clean face, where a film that grows is crowded and rough. Energies are electronic, with no zero-point energy unless they say so. Against 9 binding energies of H, O and small molecules on Ru, Rh and Ir, derived from measurements, the mean absolute error was 0.33 eV (29% of the mean size) in rev-vdW-DF2, 0.49 (43%) in r²SCAN+rVV10, 0.33 (29%) in optB88-vdW and 0.29 (25%) in RPBE. In rev-vdW-DF2, all of them were too strong. RPBE's error is mostly that of NH₃ and two alkanes, which it binds too weakly or not at all. In rev-vdW-DF2, 7 differences between them of over 0.2 eV (0.61 on average) were 25% off, and 100% had the right sign. So rev-vdW-DF2 missed our pass mark (0.2 eV and 25%, with differences under 50% off and 85% right in sign). Trends between faces are barely tested. No measured case had a halogen, a precursor or a large ligand, or was on Mo or a compound."], "members": [{"member": "Cu(111)", "rev-vdW-DF2": 0.87, "r²SCAN+rVV10": 0.83, "optB88-vdW": 0.9, "RPBE": 0.74}, {"member": "η₂-CuAl(001)", "rev-vdW-DF2": 0.28, "r²SCAN+rVV10": 0.33, "optB88-vdW": 0.27, "RPBE": 0.29}, {"member": "θ-CuAl₂(001)", "rev-vdW-DF2": 0.46, "r²SCAN+rVV10": 0.53, "optB88-vdW": 0.51, "RPBE": 0.51}, {"member": "θ-CuAl₂(101)", "note": "Si(CH3)(CHCH2)* moves an atom of the slab by 0.9 Å, so it doesn't simply lie on the face as that was cut.", "rev-vdW-DF2": 0.14, "r²SCAN+rVV10": 0.03, "optB88-vdW": 0.18, "RPBE": 0.18}], "agreement": {"margin": 0.05, "all methods but RPBE": {"on_each_member's_sign": {"agree": 3, "disagree": 0, "too_close_to_tell": 1}, "on_each_pair's_order": {"agree": 6, "disagree": 0}}, "all methods": {"on_each_member's_sign": {"agree": 3, "disagree": 0, "too_close_to_tell": 1}, "on_each_pair's_order": {"agree": 6, "disagree": 0}}, "r²SCAN+rVV10 against rev-vdW-DF2": {"on_each_member's_sign": {"agree": 3, "disagree": 0, "too_close_to_tell": 1}, "on_each_pair's_order": {"agree": 6, "disagree": 0}, "mean_difference": -0.0075, "mean_absolute_difference_as_percent_of_the_mean_size": 15.4, "mean_absolute_difference_in_changes_between_members_as_percent_of_their_mean_size": 26.6}, "optB88-vdW against rev-vdW-DF2": {"on_each_member's_sign": {"agree": 4, "disagree": 0}, "on_each_pair's_order": {"agree": 6, "disagree": 0}, "mean_difference": 0.0275, "mean_absolute_difference_as_percent_of_the_mean_size": 7.4, "mean_absolute_difference_in_changes_between_members_as_percent_of_their_mean_size": 8.0}, "RPBE against rev-vdW-DF2": {"on_each_member's_sign": {"agree": 4, "disagree": 0}, "on_each_pair's_order": {"agree": 6, "disagree": 0}, "mean_difference": -0.0075, "mean_absolute_difference_as_percent_of_the_mean_size": 13.1, "mean_absolute_difference_in_changes_between_members_as_percent_of_their_mean_size": 24.1}}}, {"quantity": "the barrier, as the rise from the reactants to the highest of them, the top and the products, in eV", "methods_and_checks": ["Plane-wave PAW DFT. rev-vdW-DF2 made the structures and vibrations, from starts that learned potentials proposed, and r²SCAN+rVV10, optB88-vdW and RPBE are single points on those structures. optB88-vdW is close kin to rev-vdW-DF2, so their agreement shows little, and RPBE has no dispersion, so it binds large fragments too weakly. A star marks what is adsorbed. Each fragment is alone in its cell on a clean face, where a film that grows is crowded and rough. Energies are electronic, with no zero-point energy unless they say so. Against 15 barriers of small molecules on Ru, Rh, Ir and NiAl, derived from measurements (three are those of functionals that match molecular beams, one of them RPBE), the mean absolute error was 0.41 eV (46% of the mean size) in rev-vdW-DF2, 0.50 (55%) in r²SCAN+rVV10, 0.35 (39%) in optB88-vdW and 0.16 (18%) in RPBE. On average rev-vdW-DF2 put the 7 from the gas 0.56 eV (77%) too low, the 5 splittings on the surface 0.29 eV (31%) too low and the 3 recombinations 0.28 eV (22%) too high. In rev-vdW-DF2, 29 differences between them of over 0.2 eV (0.87 on average) were 58% off, and 86% had the right sign. So rev-vdW-DF2 missed our pass mark (0.2 eV and 25%, with differences under 50% off and 85% right in sign). RPBE met it. Trends between faces are barely tested. No measured case had a halogen, a precursor or a large ligand, or was on Mo or a silicide."], "members": [{"member": "Cu(111)", "rev-vdW-DF2": 1.22, "r²SCAN+rVV10": 1.32, "optB88-vdW": 1.2, "RPBE": 1.07}, {"member": "η₂-CuAl(001)", "rev-vdW-DF2": 1.01, "r²SCAN+rVV10": 0.97, "optB88-vdW": 1.08, "RPBE": 1.12}, {"member": "θ-CuAl₂(001)", "rev-vdW-DF2": 1.17, "r²SCAN+rVV10": 1.2, "optB88-vdW": 1.29, "RPBE": 1.38}, {"member": "θ-CuAl₂(101)", "note": "Si(CH3)(CHCH2)* moves an atom of the slab by 0.9 Å, so it doesn't simply lie on the face as that was cut.", "rev-vdW-DF2": 1.16, "r²SCAN+rVV10": 1.32, "optB88-vdW": 1.19, "RPBE": 1.2}], "agreement": {"margin": 0.05, "all methods but RPBE": {"on_each_member's_sign": {"agree": 4, "disagree": 0}, "on_each_pair's_order": {"agree": 3, "disagree": 2, "too_close_to_tell": 1}}, "all methods": {"on_each_member's_sign": {"agree": 4, "disagree": 0}, "on_each_pair's_order": {"agree": 2, "disagree": 3, "too_close_to_tell": 1}}, "r²SCAN+rVV10 against rev-vdW-DF2": {"on_each_member's_sign": {"agree": 4, "disagree": 0}, "on_each_pair's_order": {"agree": 3, "disagree": 0, "too_close_to_tell": 3}, "mean_difference": 0.0625, "mean_absolute_difference_as_percent_of_the_mean_size": 7.2, "mean_absolute_difference_in_changes_between_members_as_percent_of_their_mean_size": 104.7}, "optB88-vdW against rev-vdW-DF2": {"on_each_member's_sign": {"agree": 4, "disagree": 0}, "on_each_pair's_order": {"agree": 3, "disagree": 0, "too_close_to_tell": 3}, "mean_difference": 0.05, "mean_absolute_difference_as_percent_of_the_mean_size": 5.3, "mean_absolute_difference_in_changes_between_members_as_percent_of_their_mean_size": 71.9}, "RPBE against rev-vdW-DF2": {"on_each_member's_sign": {"agree": 4, "disagree": 0}, "on_each_pair's_order": {"agree": 2, "disagree": 1, "too_close_to_tell": 3}, "mean_difference": 0.0525, "mean_absolute_difference_as_percent_of_the_mean_size": 11.2, "mean_absolute_difference_in_changes_between_members_as_percent_of_their_mean_size": 179.7}}}]}